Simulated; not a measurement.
{"formula": "AgCd2InS4", "space_group": "Cm", "property": "infrared spectrum", "method": {"name": "r²SCAN+rVV10, from the harmonic vibrations at Γ and the Born charges, with the response to a field in r²SCAN", "program": "dft", "known_error": "In our tests of r²SCAN on 200 measured infrared and Raman lines of 41 crystals, half of the frequencies were within 1.6% and nine in ten within 7%, soft ones worst, but no intensity was compared with a measurement."}, "notes": ["By symmetry, the optical modes are 14A′ + 7A″, seen in both Raman and infrared spectra.", "Only a few kinds of bond are examined in naming a mode's motion, so it may also stretch others.", "The lines are at their harmonic, transverse frequencies. Stability away from Γ wasn't calculated. Intensities are areas, averaged over directions and for a mole of the formula as it's written. A relative one has the largest as 100. Brackets give the direction of the field that is absorbed. Only the main shares of the kinetic energy are given.", "The remaining notes are on the crystal's structure and ground state.", "r²SCAN+rVV10 puts Cu's and Ag's filled d levels too high, so such a compound's gap is typically 0.6 to 1.1 eV too narrow, and can close."], "structure": {"cell": {"a": 15.053, "b": 4.11, "c": 7.151, "beta": 116.96}, "sites": [["Ag", "2a", 0, 0, 0], ["Cd", "2a", 0.2413, 0, 0.5728], ["Cd", "2a", 0.7507, 0, 0.0965], ["In", "2a", 0.4919, 0, 0.5238], ["S", "2a", 0.1868, 0, 0.1893], ["S", "2a", 0.4279, 0, 0.7795], ["S", "2a", 0.6784, 0, 0.6935], ["S", "2a", 0.9433, 0, 0.2934]], "relaxed_in": "r²SCAN+rVV10", "starting_structure": "a calculated one from the Materials Project"}, "values": {"infrared_active_lines": 21, "strongest_line_cm-1": 221, "its_intensity_km_per_mol": 398, "total_intensity_km_per_mol": 2089, "highest_polar_longitudinal_frequency_cm-1": 343, "lines": [{"frequency_cm-1": 23, "symmetry": "A″ (∥ b)", "relative_intensity": 0, "raman_active": true, "kinetic_energy": "Ag 60%, Cd 23%, S 16%"}, {"frequency_cm-1": 35, "symmetry": "A′ (⊥ b)", "relative_intensity": 0, "raman_active": true, "kinetic_energy": "Ag 49%, Cd 31%"}, {"frequency_cm-1": 42, "symmetry": "A′ (⊥ b)", "relative_intensity": 0, "raman_active": true, "kinetic_energy": "Cd 62%, In 21%, S 16%"}, {"frequency_cm-1": 45, "symmetry": "A′ (⊥ b)", "relative_intensity": 1, "raman_active": true, "kinetic_energy": "Ag 34%, Cd 30%, In 22%"}, {"frequency_cm-1": 47, "symmetry": "A″ (∥ b)", "relative_intensity": 0, "raman_active": true, "kinetic_energy": "Cd 86%"}, {"frequency_cm-1": 52, "symmetry": "A″ (∥ b)", "relative_intensity": 0, "raman_active": true, "kinetic_energy": "In 62%, Cd 18%"}, {"frequency_cm-1": 109, "symmetry": "A′ (⊥ b)", "relative_intensity": 6, "raman_active": true, "kinetic_energy": "Ag 32%, Cd 28%, In 27%"}, {"frequency_cm-1": 124, "symmetry": "A′ (⊥ b)", "relative_intensity": 2, "raman_active": true, "kinetic_energy": "Cd 49%, Ag 38%"}, {"frequency_cm-1": 142, "symmetry": "A′ (⊥ b)", "relative_intensity": 6, "raman_active": true, "kinetic_energy": "Cd 67%, In 26%"}, {"frequency_cm-1": 210, "symmetry": "A″ (∥ b)", "relative_intensity": 63, "raman_active": true, "kinetic_energy": "S 82%"}, {"frequency_cm-1": 221, "symmetry": "A′ (⊥ b)", "relative_intensity": 100, "raman_active": true, "kinetic_energy": "S 76%, Cd 17%", "motion": "stretches Cd–S"}, {"frequency_cm-1": 231, "symmetry": "A″ (∥ b)", "relative_intensity": 40, "raman_active": true, "kinetic_energy": "S 85%", "motion": "stretches Cd–S"}, {"frequency_cm-1": 242, "symmetry": "A′ (⊥ b)", "relative_intensity": 60, "raman_active": true, "kinetic_energy": "S 84%, Cd 16%", "motion": "stretches Cd–S"}, {"frequency_cm-1": 250, "symmetry": "A′ (⊥ b)", "relative_intensity": 67, "raman_active": true, "kinetic_energy": "S 82%"}, {"frequency_cm-1": 268, "symmetry": "A″ (∥ b)", "relative_intensity": 59, "raman_active": true, "kinetic_energy": "S 84%", "motion": "stretches In–S"}, {"frequency_cm-1": 272, "symmetry": "A′ (⊥ b)", "relative_intensity": 15, "raman_active": true, "kinetic_energy": "S 86%", "motion": "stretches In–S and Cd–S"}, {"frequency_cm-1": 277, "symmetry": "A′ (⊥ b)", "relative_intensity": 23, "raman_active": true, "kinetic_energy": "S 90%", "motion": "stretches Cd–S"}, {"frequency_cm-1": 291, "symmetry": "A″ (∥ b)", "relative_intensity": 19, "raman_active": true, "kinetic_energy": "S 82%, Cd 17%", "motion": "stretches Cd–S"}, {"frequency_cm-1": 303, "symmetry": "A′ (⊥ b)", "relative_intensity": 13, "raman_active": true, "kinetic_energy": "S 90%", "motion": "stretches In–S and Cd–S"}, {"frequency_cm-1": 304, "symmetry": "A′ (⊥ b)", "relative_intensity": 20, "raman_active": true, "kinetic_energy": "S 92%", "motion": "stretches Cd–S"}, {"frequency_cm-1": 329, "symmetry": "A′ (⊥ b)", "relative_intensity": 31, "raman_active": true, "kinetic_energy": "S 88%", "motion": "stretches In–S"}]}, "ground_state": {"method": "r²SCAN+rVV10", "program": "dft", "energy_above_hull_meV_per_atom": 27, "magnetic_order": "none"}, "notes_on_the_results": {"notes": ["The Born charges, as means over directions and each element's atoms, are 1.09 for Ag, 2.16 for Cd, 2.82 for In and −2.06 for S. A line's dipole needn't follow from the mean Born charges, since their principal values run from −2.78 to −1.40 for S."]}, "run_times": {"this_property": ["r²SCAN+rVV10 finite-difference Γ-point phonons with their ground state (8 atoms, 192 k-points): 3.1 min on 16 vCPUs (AMD EPYC).", "r²SCAN DFPT permittivity and Born charges with their ground state (8 atoms, 192 k-points, further k-points of its own for the field's response): 6 s on one H100 GPU.", "Together these used 50 vCPU-minutes and 6 s of an H100."]}}